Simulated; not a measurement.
{"formula": "VPd2Au", "space_group": "P4/mmm", "property": "magnetic ground state among collinear orders", "method": {"name": "r²SCAN", "program": "dft", "known_error": "On metals of V to Ni other than oxides and halides in our tests, it told rightly whether a magnet has a net moment or is an antiferromagnet in 82 of 96, made strong magnets' net moments 14% too large on average, and gave moments to 13 of 22 that have no magnetic order. Its competing phases and elements may have used any of our builds. Put on one zero, their energies agreed within 0.13 meV per atom in nine of ten, but about one magnetic run in fifty ended in another state."}, "notes": ["The moments are spins alone, and a site's is that within a sphere whose radius is about 0.4 of its atom's shortest bond.", "The values with spin–orbit coupling rest on a further run, with no atom moved and the spins started along c. All the others leave it out.", "Plain r²SCAN's moments in the antiferromagnetic metals that we tested were about right where the measured ones are large, but 1 to 2 μB too high where those are about 2 μB or less. Plain r²SCAN also gives moments, small or large, to many metals that have no magnetic order."], "caution": "Some of these results are doubtful; see the notes after them.", "structure": {"cell": {"a": 2.786, "c": 7.903}, "sites": [["V", "1a", 0, 0, 0], ["Pd", "2h", 0.5, 0.5, 0.2295], ["Au", "1b", 0, 0, 0.5]], "relaxed_in": "r²SCAN", "starting_structure": "a calculated one from the Alexandria database"}, "values": {"magnetic_order": "antiferromagnetic", "kind_of_order_is_decided_in_this_method": true, "net_moment_μB_per_formula_unit": 0.0, "site_moments_μB": {"V": [1.66, -1.66]}, "with_spin_orbit": {"sizes_of_spin_moments_μB": {"V": 1.63}}, "without_it_on_the_same_k_points": {"sizes_of_spin_moments_μB": {"V": 1.64}}, "list_of_orders": [{"order": "the ground state's order (spins opposed in half of the V–V pairs at 2.80 Å, all at 3.96 Å and all at 7.83 Å)", "energy_meV_per_magnetic_atom": -41}, {"order": "spins opposed in half of the V–V pairs at 2.80 Å, all at 3.96 Å and half at 7.83 Å", "energy_meV_per_magnetic_atom": -31}, {"order": "spins opposed in half of the V–V pairs at 2.80 Å, all at 3.96 Å and none at 7.83 Å", "energy_meV_per_magnetic_atom": -20}, {"order": "spins opposed in 3/4 of the V–V pairs at 2.80 Å, half at 3.96 Å and all at 7.83 Å", "energy_meV_per_magnetic_atom": -19.8}, {"order": "spins opposed in all of the V–V pairs at 2.80 Å, none at 3.96 Å and all at 7.83 Å", "energy_meV_per_magnetic_atom": -0.8}, {"order": "parallel spins", "energy_meV_per_magnetic_atom": 0}]}, "ground_state": {"method": "r²SCAN", "program": "dft", "energy_above_hull_meV_per_atom": 11}, "notes_on_the_results": {"notes": ["By their coarse meshes of k-points, the list's energies can be several meV off.", "Spins are opposed in half of the V–V pairs at 2.79 Å and in all at 3.94 Å. The spins form alternating (101) layers, 2.6 Å apart.", "This is the lowest state found from 11 collinear starts. The list's distances and energies, per V, are from rougher runs with fewer k-points, on the structure relaxed from parallel spins. With the two compared states relaxed and with the full k-points, this state lies 47 meV per V below parallel spins. The list leaves out further states, from −14.1 up.", "In its magnetic order, a distortion strains the crystal by up to 0.7%, which is averaged out in the structure that is given."]}}